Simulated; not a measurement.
{"formula": "Sr2GaSi2", "space_group": "C2/m", "property": "orbital make-up of the electronic states", "method": {"name": "r²SCAN, with Löwdin's projections of the states", "program": "our DFT code", "known_error": "In our tests on 61 crystals, our DFT code and VASP agreed within 0.05 eV on a centre and 1 point on a share nine times in ten, but another choice of orbitals often changes a share by 10 to 60% of itself, and typically moves a centre by 0.1 eV, or by 0.3 for an early metal's d and 0.7 for a metal's p."}, "notes": ["Our DFT code projects the states on free atoms' orbitals, made orthogonal by Löwdin's method, and our own script averages over energy, so counts and shares are approximate.", "A shell's centre is the mean energy of the middle 80% of its filled states, over all its element's atoms, and its marks are the means around their 10% and 90% points. Its count includes its share of the bonds, so a formally empty shell has one too.", "Energies are from the Fermi level, and states are counted down to −17 eV. A shell may have gaps between its marks, so its centre is a mean and needn't be a level. Weight in a distant band can pull a mark far out, and the centre too.", "Densities of states are of both spins, and are converged to about 5%, except beside narrow peaks and in dips. Those at the Fermi level are averaged over about 0.1 eV, so beside a steep edge they take in its tail.", "The rest of the states lies in shells that aren't named, such as most elements' outer s, or in no orbital, as between the atoms. Most metals' empty p shells aren't projected on, so their neighbours' counts and shares take in part of that weight.", "The empty d shell of Sr is projected on for the shares, and not for the counts.", "The d shell of Sr is wide enough to take in part of the neighbours' states, so its weight at the Fermi level can be too high."], "structure": {"cell": {"a": 11.762, "b": 4.431, "c": 10.796, "beta": 114.38}, "sites": [["Sr", "4i", 0.1105, 0, 0.4085], ["Sr", "4i", 0.2811, 0, 0.8475], ["Ga", "4i", 0.4505, 0, 0.1889], ["Si", "4i", 0.0379, 0, 0.9159], ["Si", "4i", 0.4017, 0, 0.3913]], "relaxed_in": "r²SCAN", "starting_structure": "a calculated one from the Alexandria database"}, "values": {"filled_shells": {"Ga 4s": {"electrons_per_atom": 1.2, "centre_eV": -7.12, "lower_mark_eV": -9.8, "upper_mark_eV": -3.3}, "Ga 4p": {"electrons_per_atom": 2.7, "centre_eV": -2.81, "lower_mark_eV": -7.8, "upper_mark_eV": -0.4}, "Si 3p": {"electrons_per_atom": 3.4, "centre_eV": -2.65, "lower_mark_eV": -6.4, "upper_mark_eV": -0.9}}, "states_at_the_fermi_level_per_eV_per_atom": 0.36, "mean_states_per_eV_per_atom_in_ranges_from_the_fermi_level": {"−1.5 to 0 eV": 0.42, "−0.3 to 0 eV": 0.37, "0 to 0.3 eV": 0.39, "0 to 1.5 eV": 0.44}, "shares_at_the_fermi_level_percent": {"Sr 4d": 40, "Si 3p": 30, "Ga 4p": 15, "Ga 4s": 4, "the rest": 11}, "states_at_the_fermi_level_per_eV_per_atom_of_its_element": {"Sr 4d": 0.36, "Ga 4s": 0.075, "Ga 4p": 0.27, "Si 3p": 0.26}}, "ground_state": {"method": "r²SCAN", "program": "our DFT code", "energy_above_hull_meV_per_atom": 70, "magnetic_order": "none"}, "notes_on_the_results": {"notes": ["Within 1.5 eV of the Fermi level the density of states, per eV and atom and averaged over about 0.1 eV, is highest (0.60) at −1.20 eV. Within 1.5 eV of the Fermi level it is lowest (0.23) at −0.85 eV."]}, "run_times": {"this_property": ["Our DFT code, r²SCAN single point with density of states, 2 runs (10 atoms, 9×9×9 k-mesh, 16×16×16 k-mesh for the density of states): 98 to 99 s each on 16 vCPUs (AMD EPYC).", "Of these, the runs added for the analysis of the shells (methods run: r²SCAN) used 26 vCPU-minutes.", "Of these, the runs added for the analysis of the Fermi level (methods run: r²SCAN) used 26 vCPU-minutes.", "A calculation may also rest on runs that weren't added for it."]}}